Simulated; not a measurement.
{"formula": "Rh2PdPt3", "space_group": "P4/mmm", "property": "magnetic ground state among collinear orders", "method": {"name": "r²SCAN", "program": "dft", "known_error": "On metals with no moment on V to Ni or in an f shell in our tests, it told rightly whether a magnet has a net moment or is an antiferromagnet in 4 of 7, gave moments to 7 of 18 that have no magnetic order, and made weak magnets' moments several times too large. Its competing phases and elements may have used any of our builds. Put on one zero, their energies agreed within 0.13 meV per atom in nine of ten, but about one magnetic run in fifty ended in another state."}, "notes": ["The moments are spins alone, and a site's is that within a sphere whose radius is about 0.4 of its atom's shortest bond.", "A label such as Pt2 counts that element's sites, in the structure's order.", "The values with spin–orbit coupling rest on a further run, with no atom moved and the spins started along c. All the others leave it out.", "The magnetic orders were compared without spin–orbit coupling, which is strong on Rh, and can change which is lowest.", "r²SCAN can give a metal moments that are too large, or that the real one lacks, and can choose the wrong order."], "caution": "Some of these results are doubtful; see the notes after them.", "structure": {"cell": {"a": 2.744, "c": 11.75}, "sites": [["Rh", "2g", 0, 0, 0.3352], ["Pd", "1a", 0, 0, 0], ["Pt", "1d", 0.5, 0.5, 0.5], ["Pt", "2h", 0.5, 0.5, 0.1719]], "relaxed_in": "r²SCAN", "starting_structure": "a calculated one from the Alexandria database"}, "values": {"magnetic_order": "antiferromagnetic", "kind_of_order_is_decided_in_this_method": false, "net_moment_μB_per_formula_unit": 0.0, "site_moments_μB": {"Rh": [0.72, -0.72], "Pt2": [0.28, -0.28]}, "with_spin_orbit": {"sizes_of_spin_moments_μB": {"Rh": 0.7, "Pt": {"from": 0.0, "to": 0.27}}}, "without_it_on_the_same_k_points": {"sizes_of_spin_moments_μB": {"Rh": 0.88, "Pt": {"from": 0.0, "to": 0.34}}}, "list_of_orders": [{"order": "parallel spins (1.0 μB on Rh and 0.4 μB on Pt)", "energy_meV_per_magnetic_atom": 0}, {"order": "the ground state's order (spins opposed in none of the Rh–Rh pairs at 3.88 Å, all at 3.93 Å and all of the Pt2–Pt2 pairs at 4.04 Å)", "energy_meV_per_magnetic_atom": 8.7}, {"order": "spins opposed in none of the Rh–Rh pairs at 3.88 Å, none at 3.93 Å and all of the Pt2–Pt2 pairs at 4.04 Å (1.0 μB on Rh and 0.4 μB on Pt)", "energy_meV_per_magnetic_atom": 10.1}]}, "ground_state": {"method": "r²SCAN", "program": "dft", "energy_above_hull_meV_per_atom": 2}, "notes_on_the_results": {"notes": ["By their coarse meshes of k-points, the list's energies can be several meV off.", "The magnetic order is undecided, since the lowest states are too close to rank with confidence. One of them has a net moment of 3.3 μB per formula unit, and the values are for another. Spins are parallel out to 2.74 Å, and opposed in 1/5 of the Rh–Rh pairs at 3.88 Å and in all at 4.75 Å. The spins form alternating (001) layers, 3.9 to 7.9 Å apart.", "This is the lowest state found from 33 collinear starts. The list's distances and energies, per Rh, are from rougher runs with fewer k-points, on the structure relaxed from parallel spins. With the two compared states relaxed and with the full k-points, this state lies 0.4 meV per Rh below parallel spins. The list leaves out the state without moments, which lies at +36."]}}